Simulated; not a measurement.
{"formula": "ScPdIn2", "space_group": "Cmcm", "property": "orbital make-up of the electronic states", "method": {"name": "r²SCAN, with Löwdin's projections of the states", "program": "our DFT code", "known_error": "In our tests on 61 crystals, our DFT code and VASP agreed within 0.05 eV on a centre and 1 point on a share nine times in ten, but another choice of orbitals often changes a share by 10 to 60% of itself, and typically moves a centre by 0.1 eV, or by 0.3 for an early metal's d and 0.7 for a metal's p."}, "notes": ["Our DFT code projects the states on free atoms' orbitals, made orthogonal by Löwdin's method, and our own script averages over energy, so counts and shares are approximate.", "A shell's centre is the mean energy of the middle 80% of its filled states, over all its element's atoms, and its marks are the means around their 10% and 90% points. Its count includes its share of the bonds, so a formally empty shell has one too.", "Energies are from the Fermi level, and states are counted down to −12 eV, or −17 for Sc 3d, In 5s and In 5p. A shell may have gaps between its marks, so its centre is a mean and needn't be a level. Weight in a distant band can pull a mark far out, and the centre too.", "Densities of states are of both spins, and are converged to about 5%, except beside narrow peaks and in dips. Those at the Fermi level are averaged over about 0.1 eV, so beside a steep edge they take in its tail.", "The rest of the states lies in shells that aren't named, such as most elements' outer s, or in no orbital, as between the atoms. Most metals' empty p shells aren't projected on, so their neighbours' counts and shares take in part of that weight.", "The d shell of Sc is wide enough to take in part of the neighbours' states, so its weight in the filled states and at the Fermi level can be too high.", "These states are calculated without spin–orbit coupling, which would split In 5p."], "structure": {"cell": {"a": 4.37, "b": 10.275, "c": 7.318}, "sites": [["Sc", "4c", 0, 0.0728, 0.25], ["Pd", "4c", 0, 0.7941, 0.25], ["In", "8f", 0, 0.3636, 0.0454]], "relaxed_in": "r²SCAN", "starting_structure": "a calculated one from the Alexandria database"}, "values": {"filled_shells": {"Sc 3d": {"electrons_per_atom": 1.7, "centre_eV": -1.68, "lower_mark_eV": -5.1, "upper_mark_eV": -0.2}, "Pd 4d": {"electrons_per_atom": 9.3, "centre_eV": -3.53, "lower_mark_eV": -4.6, "upper_mark_eV": -2.3}, "In 5s": {"electrons_per_atom": 1.1, "centre_eV": -6.13, "lower_mark_eV": -8.5, "upper_mark_eV": -1.9}, "In 5p": {"electrons_per_atom": 2.3, "centre_eV": -2.98, "lower_mark_eV": -6.8, "upper_mark_eV": -0.6}}, "states_at_the_fermi_level_per_eV_per_atom": 0.41, "mean_states_per_eV_per_atom_in_ranges_from_the_fermi_level": {"−1.5 to 0 eV": 0.54, "−0.3 to 0 eV": 0.48, "0 to 0.3 eV": 0.36, "0 to 1.5 eV": 0.67}, "shares_at_the_fermi_level_percent": {"Sc 3d": 52, "In 5p": 31, "Pd 4d": 7, "In 5s": 3, "the rest": 6}, "states_at_the_fermi_level_per_eV_per_atom_of_its_element": {"Sc 3d": 0.85, "Pd 4d": 0.12, "In 5s": 0.026, "In 5p": 0.25}}, "ground_state": {"method": "r²SCAN", "program": "our DFT code", "energy_above_hull_meV_per_atom": 38, "magnetic_order": "none"}, "notes_on_the_results": {"notes": ["Within 1.5 eV of the Fermi level the density of states, per eV and atom and averaged over about 0.1 eV, is highest (1.27) at +1.25 eV. Within 1.5 eV of the Fermi level it is lowest (0.31) at +0.45 eV.", "The remaining notes are on the crystal's structure and ground state.", "The crystal lies 38 meV per atom above another structure of this formula, one built by analogy with a form of TbPdIn₂, in space group I4mm."]}, "run_times": {"this_property": ["Our DFT code, r²SCAN single point with density of states (8 atoms, 405 k-points, 2,304-point k-mesh for the density of states): 22 s on 16 vCPUs (AMD EPYC)."]}}